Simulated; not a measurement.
{"formula": "Hf6IrN", "space_group": "P-1", "property": "plasma frequency and Fermi velocity", "method": {"name": "r²SCAN", "program": "The DFT code and BoltzTraP2 26.3.1", "known_error": "In our tests on 28 metals, its plasma frequencies missed the measured ones by 13% in the median and were mostly too high, most of all in the magnets Fe and FeSn, at 1.7 and 2.6 times the measured."}, "notes": ["BoltzTraP2 interpolated the bands from 2244 irreducible k-points. The sums over the Fermi surface are at 300 K, without spin–orbit coupling. The plasma frequency is Drude's, unscreened. All electrons are taken to have one mean free path λ, which isn't calculated. Correlations that make electrons heavier are left out."], "values": {"plasma_frequency_eV": 2.5, "rms_fermi_velocity_1e5_m_per_s": 3.1, "resistivity_times_mean_free_path_1e-16_ohm_m2": 26.3, "lowest_plasma_frequency_eV": 1.97, "highest_plasma_frequency_eV": 2.95, "resistivity_times_mean_free_path_along_best_axis_1e-16_ohm_m2": 20.5, "resistivity_times_mean_free_path_along_worst_axis_1e-16_ohm_m2": 40.8}, "structure": {"cell": {"a": 4.997, "b": 5.673, "c": 5.82, "alpha": 97.64, "beta": 113.81, "gamma": 91.26}, "sites": [["Hf", "2i", 0.1051, 0.6319, 0.2434], ["Hf", "2i", 0.2614, 0.1722, 0.5154], ["Hf", "2i", 0.4381, 0.7075, 0.8437], ["Ir", "1a", 0, 0, 0], ["N", "1h", 0.5, 0.5, 0.5]], "relaxed_in": "r²SCAN", "starting_structure": "a calculated one from the Alexandria database"}, "ground_state": {"method": "r²SCAN", "program": "dft", "energy_above_hull_meV_per_atom": 94, "magnetic_order": "none"}, "notes_on_the_results": {"notes": ["The plasma frequency is 2.95 eV at 15° from [111], 2.49 at 9° from a and 1.97 at 12° from [01−1], with a root mean square of 2.50. On their own k-mesh, these sums have 0.46 states per eV and atom at the Fermi level.", "The resistivity times λ is 20.5 × 10⁻¹⁶ Ω m² at 12° from [111], 24.6 at 13° from a and 40.8 at 8° from [01−1], with a harmonic mean of 26.3."]}, "run_times": {"this_property": ["r²SCAN single point with band energies, 6 runs (8 atoms, 336 k-points): from 25 s (bands at 320 k-points) to 51 s (bands at 727 k-points) on 16 vCPUs, summing to 3.8 min.", "BoltzTraP2, band interpolation and Boltzmann transport, 3 runs (8 atoms, 5 bands): from 2 s (260 irreducible k-points) to 21 s (2,244 irreducible k-points) on 4 vCPUs (AMD EPYC), summing to 26 s.", "Together these used 63 vCPU-minutes."]}}